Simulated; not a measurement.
{"formula": "SrCa2Rh", "space_group": "Cmcm", "property": "relaxed structure and formation energy", "method": {"name": "r²SCAN", "program": "dft", "known_error": "On layered and molecular crystals in our tests, it missed measured formation enthalpies by 0.09 eV per atom on average, and without dispersion forces made volumes 4% too large. Its competing phases and elements may have used any of our builds. Put on one zero, their energies agreed within 0.13 meV per atom in nine of ten, but about one magnetic run in fifty ended in another state."}, "notes": ["A learned potential took the relaxation's first steps, and DFT finished it. No distortion of lower symmetry was looked for, except any that an order of spins or orbitals brings, so the crystal may be unstable against one.", "The hull is built from a list of measured and predicted phases of these elements, in the same method. Most of those were relaxed by a learned potential and then loosely by DFT, which in a few left the potential's cell as it was.", "In our tests the cohesive energies of 22 transition metals missed by 0.4 eV per atom on average, and a compound carries its elements' errors in proportion.", "The states at the Fermi level are averaged over about 0.1 eV.", "The formation energy is relative to fcc Sr (ferromagnetic in r²SCAN, unlike the real metal; the moments lower that metal by about 8 meV per Sr atom), fcc Ca and fcc Rh.", "Our list of phases has no other structure of this formula, so none was compared."], "caution": "Some of these results are doubtful; see the notes after them.", "structure": {"cell": {"a": 4.187, "b": 12.84, "c": 9.555}, "sites": [["Sr", "4c", 0, 0.0776, 0.25], ["Ca", "8f", 0, 0.3441, 0.0709], ["Rh", "4c", 0, 0.753, 0.25]], "relaxed_in": "r²SCAN", "before_relaxation": {"source": "a calculated one from the Alexandria database", "space_group": "Cmcm", "cell": {"a": 4.264, "b": 12.6, "c": 9.494}, "sites": [["Sr", "4c", 0, 0.0731, 0.25], ["Ca", "8f", 0, 0.3447, 0.0684], ["Rh", "4c", 0, 0.7542, 0.25]]}}, "values": {"formation_energy_eV_per_atom": -0.255, "energy_above_hull_meV_per_atom": 26, "cohesive_energy_eV_per_atom": 3.11, "band_gap_eV": 0.0, "states_at_fermi_level_per_eV_per_atom": 0.59, "unenhanced_sommerfeld_coefficient_mJ_per_K2_per_mol_of_atoms": 1.38, "density_g_per_cm3": 3.5, "volume_Å3_per_atom": 32.1, "magnetic_order": "none", "dimensions_of_bonding": 2, "is_polar": false, "nearest_neighbours_Å": {"Ca–Rh": 2.95, "Sr–Rh": 3.07}, "neighbours": {"Sr": "2 Rh at 3.07 Å (86° apart) and 6 Ca (2 at 3.83 and 4 at 3.85 Å)", "Ca": "3 Rh (2 at 2.95 and 1 at 3.31 Å, the nearest two 91° apart), 3 Ca (1 at 3.42 and 2 at 3.47 Å) and 3 Sr (1 at 3.83 and 2 at 3.85 Å)", "Rh": "6 Ca (4 at 2.95 and 2 at 3.31 Å) and 2 Sr at 3.07 Å"}, "lowest_mixture_of_other_formulas": [{"formula": "Ca5Rh2", "space_group": "C2/c", "share_of_atoms": 0.693, "formation_energy_eV_per_atom": -0.333, "structure_is_from": "Alexandria"}, {"formula": "Sr6Rh", "space_group": "Pnma", "share_of_atoms": 0.292, "formation_energy_eV_per_atom": -0.149, "structure_is_from": "Alexandria"}, {"formula": "CaRh2", "space_group": "P6_3/mmc", "share_of_atoms": 0.016, "formation_energy_eV_per_atom": -0.448, "structure_is_by_analogy": true}], "energy_above_that_mixture_meV_per_atom": 26}, "notes_on_the_results": {"notes": ["The strongest bonds, judged by their lengths, form layers, and the shortest contact between those is Sr–Ca at 4.04 Å.", "The relaxed crystal is itself among the listed phases, one from Alexandria.", "No moments survive from a start with parallel spins.", "The Sr–Ca contact of 4.04 Å isn't counted as a bond, but is at most 5% longer than the mean of the bonds in the metals Sr and Ca, so the crystal's bonding may well be three-dimensional after all."]}, "run_times": {"relaxation_and_ground_state": ["The learned potential PET-MAD, first guess at the structure, which DFT may not use (8 atoms): 13 s on 4 vCPUs (AMD EPYC).", "r²SCAN single point, 4 runs (8 atoms): from 11 s (144 k-points, light settings) to 31 s (48 k-points, spin-polarised) on 4 vCPUs, summing to 77 s.", "r²SCAN relaxation (8 atoms, 162 k-points, 5 steps): 11 s on 16 vCPUs (AMD EPYC).", "r²SCAN single point with band energies (8 atoms, 160 k-points, bands at 168 k-points): 10 s on 16 vCPUs (AMD EPYC).", "Together these used 12 vCPU-minutes."]}}